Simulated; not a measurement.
{"formula": "LaPt2", "space_group": "Fd-3m", "property": "relaxed structure and ground state", "method": {"name": "r²SCAN+D3", "program": "dft", "in_general": "The crystal is relaxed with density functional theory in a plane-wave PAW code, using r²SCAN+D3, with spin. That is r²SCAN, a meta-GGA functional, with the D3(BJ) correction for dispersion forces. DFT starts from a learned potential's guess (PET-MAD or PET-OMat) where that lies near the starting structure, and from the starting structure too where the guess goes far. A few collinear magnetic orders are tried wherever a moment survives, and the relaxation keeps the starting symmetry unless such an order lowers it. All this is at 0 K, for perfectly ordered crystals, without zero-point energy, spin–orbit coupling or a Hubbard U. D3 adds an attraction between pairs of atoms, whose strength goes by their elements and their numbers of neighbours. It is used with Becke–Johnson damping and without its three-body term. D4 has one, but its pair terms differ too, since they depend on charges and have other fitted numbers. In the binding between layers, chains or molecules, that difference outweighed the triples in about half of 38 crystals that we compared. For some elements the pairs' strength can change abruptly with the number of neighbours, which put steps of up to 75 meV per atom in the energies of their measured crystals as we scaled the cells. Such steps turned up with Cr, Mn, Fe, Co, Ni, Ge, Mo, Tc, Ru, Pd, In, Sn, W, Re, Tl and Pb, though seldom with some of them."}, "values": {"volume_Å3_per_atom": 19.63, "density_g_per_cm3": 14.92, "formation_energy_eV_per_atom": -1.156, "band_gap_eV": 0.0, "magnetic_order": "none"}, "structure": {"origin_choice": 2, "cell": {"a": 7.781}, "sites": [["La", "8a", 0.125, 0.125, 0.125], ["Pt", "16d", 0.5, 0.5, 0.5]], "relaxed_in": "r²SCAN+D3", "starting_structure": "a measured one from the Crystallography Open Database", "before_relaxation": {"space_group": "Fd-3m", "origin_choice": 2, "cell": {"a": 7.781}, "sites": [["La", "8a", 0.125, 0.125, 0.125], ["Pt", "16d", 0.5, 0.5, 0.5]]}}, "measured": ["Measured at an unlisted temperature: a = 7.781 Å (Erdmann and Keller, Journal of Solid State Chemistry 7, 40, 1973; COD 1523578). The relaxed volume is the same."], "notes_on_the_results": {"notes": ["Relaxed LaPt₂: space group Fd-3m, 6 atoms in the primitive cell, 19.63 Å³ per atom, 14.92 g/cm³", "Neighbours: La has 12 Pt at 3.23 Å and 4 La at 3.37 Å. Pt has 6 Pt at 2.75 Å and 6 La at 3.23 Å [icosahedron].", "Formation energy: −1.156 eV per atom, from double hcp La (space group P6_3/mmc) and fcc Pt (space group Fm-3m).", "Magnetism: no moments. No lower state came from starting with parallel spins.", "Band gap (r²SCAN+D3): none, so it is a metal. The density of states at the Fermi level, averaged over about 0.1 eV, is 0.31 per eV per atom."]}, "run_times": {"this_calculation": ["r²SCAN+D3 single point, 5 runs (6 atoms): from 3 s (7×7×7 k-mesh, light settings) to 5 s (4×4×4 k-mesh, spin-polarised) on 4 vCPUs (AMD EPYC), summing to 20 s.", "r²SCAN+D3 relaxation (6 atoms, 7×7×7 k-mesh, 5 steps): 6 s on 4 vCPUs (AMD EPYC).", "r²SCAN+D3 single point with band energies, 4 runs (6 atoms, 7×7×7 k-mesh): from 4 s (bands at 27 k-points) to 12 s (bands at 72 k-points) on 4 vCPUs (AMD EPYC), summing to 29 s.", "s-dftd3, D3 dispersion energies at several volumes (6 atoms): 1 s on 4 vCPUs (AMD EPYC).", "Together these used 3.7 vCPU-minutes."]}}